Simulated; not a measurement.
{"formula": "Sr2CaWO6", "space_group": "Fm-3m", "property": "Seebeck coefficient against doping and temperature", "of": {"carriers": "electrons"}, "method": {"name": "Boltzmann equation at a constant relaxation time, on r²SCAN's bands with spin–orbit coupling", "program": "The DFT code and BoltzTraP2 26.3.1", "known_error": "In our only tests with gaps over 1 eV in r²SCAN, on three oxides and TiCoSb, whose gaps reach 2.2 eV, it fell short of all 14 measured coefficients, typically by a third."}, "notes": ["BoltzTraP2 interpolated the bands from 70 k-points that symmetry leaves distinct, and misses further points near the edges by about 1 meV.", "Each mass is that of one parabolic band with as many electrons and the same conductivity or Seebeck coefficient.", "While one sign of carrier conducts, the coefficient depends on how the relaxation time changes with energy, and not on its length. The second set of values has scattering in proportion to the density of states, which in doped crystals missed measurements by more, nearly always falling short, and sometimes had the wrong sign.", "Doping only moves the Fermi level in the static crystal's bands, which is crude at 10²¹ per cm³. Phonon drag and polarons are left out, and whether the crystal can be so doped or so heated isn't calculated.", "The remaining notes are on the crystal's structure and ground state.", "In a wide-gap oxide of Ti, V, Nb, Ta, Mo or W, the gap in r²SCAN is typically 0 to 15% below the measured edge of absorption, by our tests."], "caution": "Some of these results are doubtful; see the notes after them.", "structure": {"cell": {"a": 8.262}, "sites": [["Sr", "8c", 0.25, 0.25, 0.25], ["Ca", "4a", 0, 0, 0], ["W", "4b", 0.5, 0.5, 0.5], ["O", "24e", 0.2687, 0, 0]], "relaxed_in": "r²SCAN", "starting_structure": "a calculated one from the Materials Project"}, "values": {"net_doping_per_cm3": [1e+18, 1e+19, 1e+20, 1e+21], "seebeck_coefficient_microvolt_per_K": {"300 K": [-656, -459, -266, -102], "600 K": [-742, -544, -347, -157], "900 K": [-780, -582, -384, -188]}, "seebeck_coefficient_with_scattering_by_density_of_states_microvolt_per_K": {"300 K": [-587, -389, -201, -77], "600 K": [-695, -497, -302, -131], "900 K": [-746, -548, -351, -163]}, "conductivity_over_relaxation_time_1e18_per_ohm_m_s": {"300 K": [0.029, 0.29, 2.9, 26], "600 K": [0.026, 0.26, 2.6, 24], "900 K": [0.023, 0.23, 2.3, 22]}, "fermi_level_above_the_conduction_band_bottom_eV": {"300 K": [-0.13, -0.07, -0.01, 0.09], "600 K": [-0.32, -0.2, -0.08, 0.07], "900 K": [-0.53, -0.35, -0.17, 0.03]}, "conductivity_mass_in_electron_masses": {"300 K": [0.97, 0.97, 0.98, 1.1], "600 K": [1.1, 1.1, 1.1, 1.2], "900 K": [1.2, 1.2, 1.2, 1.3]}, "seebeck_mass_in_electron_masses": {"300 K": [3.5, 3.5, 3.6, 3.7], "600 K": [3.4, 3.4, 3.4, 3.3], "900 K": [3.1, 3.1, 3.1, 2.9]}, "highest_power_factor_over_relaxation_time_1e10_W_per_m_K2_s": {"300 K": 30, "600 K": 60, "900 K": 77}, "doping_at_that_power_factor_per_cm3": {"300 K": 5e+20, "600 K": 9e+20, "900 K": 1e+21}, "seebeck_coefficient_at_that_power_factor_microvolt_per_K": {"300 K": -142, "600 K": -169, "900 K": -188}, "gap_of_these_bands_eV": 3.25}, "ground_state": {"method": "r²SCAN", "program": "dft", "energy_above_hull_meV_per_atom": 68, "magnetic_order": "none"}, "notes_on_the_results": {"notes": ["The bands have a gap of 3.25 eV, against a gap of 3.27 eV without spin–orbit coupling.", "Within 0.3 eV of their bottom, the conduction bands have minima at X (3 valleys) and at Γ (one valley, shared by 2 bands, 0.06 eV higher). Valleys with a barrier of under 15 meV between them count as one.", "The highest power factor is sought among the dopings of 10¹⁷ to 10²¹ per cm³ that give the coefficient the carriers' own sign, and leave the Fermi level within 0.5 eV of the gap. At 900 K it is still rising at one of those limits.", "The remaining notes are on the crystal's structure and ground state.", "The crystal lies 68 meV per atom above another structure of this formula, a measured one (COD 2104688) in space group P2_1/c."]}, "run_times": {"this_property": ["r²SCAN+SOC single point with band energies, 2 runs (10 atoms, 4×4×4 k-mesh): 13 s (bands at 11 k-points) and 15 s (bands at 20 k-points) on 4 vCPUs (AMD EPYC).", "r²SCAN+SOC single point with band energies (10 atoms, 4×4×4 k-mesh, bands at 63 k-points): 15 s on 16 vCPUs (AMD EPYC).", "BoltzTraP2, band interpolation and Boltzmann transport (10 atoms, 12 bands, 70 irreducible k-points): 7 s on 4 vCPUs (AMD EPYC).", "BoltzTraP2, band interpolation and search for valleys (10 atoms, 12 bands, 70 irreducible k-points): 4 s on 4 vCPUs (AMD EPYC).", "Together these used 6.6 vCPU-minutes."]}}